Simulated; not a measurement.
{"formula": "Mn22FeC6", "space_group": "Fm-3m", "property": "a calculation that gave no result", "of": {"calculation": "magnetocrystalline anisotropy", "settings": {"functional": "r2SCAN", "self-consistent": false}}, "method": {"name": "magnetocrystalline anisotropy, for the crystal as relaxed in r²SCAN", "program": "dft"}, "notes": ["The remaining notes are on the crystal's structure and ground state.", "r²SCAN puts the magnetic metals Cr, Fe and Co too low in energy beside many of their compounds, so one that has been made can seem unstable, most of all where that element is among its competing phases.", "r²SCAN can give a metal moments that are too large, or that the real one lacks, and can choose the wrong order.", "r²SCAN's large moments on Mn made several metals' volumes over 5% too large in our tests."], "caution": "The crystal's structure or ground state is in some doubt; see the notes after the results.", "structure": {"cell": {"a": 10.712}, "sites": [["Mn", "8c", 0.25, 0.25, 0.25], ["Mn", "32f", 0.3832, 0.3832, 0.3832], ["Mn", "48h", 0, 0.169, 0.169], ["Fe", "4a", 0, 0, 0], ["C", "24e", 0.2817, 0, 0]], "relaxed_in": "r²SCAN", "starting_structure": "a calculated one from the Alexandria database"}, "ground_state": {"method": "r²SCAN", "program": "dft", "energy_above_hull_meV_per_atom": 93, "magnetic_order": "ferrimagnetic", "kind_of_order_is_decided_in_this_method": false}, "notes_on_the_results": {"notes": ["The anisotropy is not settled, since the spins' response to spin–orbit coupling comes out unstable. An unstable response may be the method's fault, or the calculated collinear order may be no minimum.", "The remaining notes are on the crystal's structure and ground state.", "The magnetic order is undecided, since the lowest states are too close to rank with confidence.", "A non-collinear magnetic order, of which none was calculated, is likely to be lower.", "In its magnetic order, a distortion strains the crystal by up to 0.9% and shifts atoms by up to 0.10 Å, which is averaged out in the structure that is given."]}, "run_times": {"this_calculation": ["r²SCAN single point with force-theorem magnetic anisotropy, stopped by an error, 2 runs (29 atoms, 5×5×5 k-mesh, spin-polarised): 7.0 to 23 min each on 16 vCPUs.", "r²SCAN single point with force-theorem magnetic anisotropy, stopped by an error (29 atoms, 5×5×5 k-mesh, spin-polarised): 23 min on 32 vCPUs (Intel Xeon).", "Together these used 21 vCPU-hours."]}}